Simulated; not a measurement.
{"title": "H₂O(g) + Cl* → OH* + HCl(g), at a surface Al atom on AlN(11-20)", "sort": "exchange with a surface group", "process": "epitaxy on AlN from the vapour, or its doping, pretreatment or contamination", "equation": "H₂O(g) + Cl* → OH* + HCl(g)", "surface": "AlN(11-20): the unreconstructed a-plane. It is clean but for the reacting site. The site is two bonded surface atoms (Al and N), of which the first bears Cl and the second H. The step takes place at the first of those two atoms. In the equation, * marks a group on the surface.", "molecules": ["water"], "series": [{"series": "exchange with a surface group, as the reaction changes (crystal: AlN; face: (11-20); cover of the other sites: none; other atom's group: H; at a surface Al atom)", "what_changes": "the reaction", "here": "H₂O(g) + Cl* → OH* + HCl(g)"}, {"series": "exchange with a surface group, as the crystal changes (reaction: H₂O(g) + Cl* → OH* + HCl(g); face: (11-20); cover of the other sites: none; other atom's group: H)", "what_changes": "the crystal", "here": "AlN, at a surface Al atom"}, {"series": "exchange with a surface group, as the face changes (reaction: H₂O(g) + Cl* → OH* + HCl(g); crystal: AlN; cover of the other sites: none; other atom's group: H; at a surface Al atom)", "what_changes": "the face", "here": "(11-20)"}], "method": {"slab": "The slab has 5 atomic layers, and was built at the bulk's r²SCAN+rVV10 lattice constants. Its lowest layer is held, as is the underside's ending of H. The top's reconstruction and cover were chosen, and weren't tested against others. For this record DFT relaxed all but the 32 held atoms of the slab's 98 (Al₄₀N₄₀H₁₇Cl), in a periodic cell of 10.75 by 9.95 Å at 90° (1.07 nm²) that is 22.5 Å high. Any DFT that went into making the slab beforehand, as for its lattice constants, was done in our DFT code, another plane-wave PAW code.", "dft": "Plane-wave PAW DFT in VASP 6.6.1, with a cutoff of 500 eV, a 2×2 mesh of k-points shifted from Γ by 0.5 and 0.5 of a step, Gaussian smearing of 0.02 eV and a dipole correction. Each gas is one molecule in a box, at the same cutoff. The PAW datasets are VASP's Al, Cl_h, H_GW, N_GW_new and O_GW_new, whose projectors are applied in real space on slabs. Structures were converged on r²SCAN+rVV10's own forces, to 0.03 eV/Å unless a doubt says otherwise, by our optimiser, in which a learned potential only chooses the next point. Each energy is then a single point from a fresh start, with its total moment held at a whole number. Where a closed shell on a slab had orbitals that polarise easily, or a narrow gap, a start with opposed moments was tried too, and a triplet if that won, if the gap was narrow or, in r²SCAN+rVV10, if one atom had filled and empty levels close together. A molecule with a small gap was tried at other total moments. Other methods began from r²SCAN+rVV10's moments, and on a slab kept an open shell's total. The lowest state is given, and that search can miss a lower one. The values in HSE06-D3(BJ), rev-vdW-DF2 and RPBE are such single points on r²SCAN+rVV10's structures, and not those methods' own minima or saddles. RPBE has no dispersion term, so can put a state that dispersion binds, as it does a large adsorbed molecule, far too high. Short launches in RPBE start each run, seed its spins, and print the charges of r²SCAN+rVV10's orbitals, which they then hold still. Their energies and forces, of which VASP can warn, aren't used.", "search": "Paths were searched with the potential PET-MAD (PET-MAD-S 1.6, learned from r²SCAN without spin), with D3(BJ) added. From 1 choice of reacting atoms it relaxed 240 poses with the bonds half made, tried to climb from 38 of them to saddles, and drove the bonds from 30 other starts, and found 21 paths, repeats included. One of the lowest paths was then tried in DFT. A path, or another reaction altogether, may exist.", "zero_point_terms": "They are harmonic, from the vibrations of 9 atoms at and around the reacting bonds, with all the others held. Each is for r²SCAN+rVV10's own states, and needn't suit a method whose value is between others. DFT's are from central differences of 0.03 Å, which soften the turning of an X–H, so that a free H₂'s or HF's reads up to about 200i cm⁻¹. "}, "known_errors": ["This sort of step hasn't been checked against measurements. Where 17 of our saddles' energies from the gas were set against experiments, mostly for small molecules on silicon and metals, r²SCAN+rVV10 was off by 0.38 eV on average (70% of their mean size), and too low in 16. On the same structures the error was 0.30 eV (55%) in rev-vdW-DF2, 0.28 eV (51%) in RPBE. These checks, and any counts of repeated searches, are from calculations in our DFT code, another code. On our DFT code's structures for 81 cases, VASP's barriers and energies differed from that code's by a mean 0.016 eV in r²SCAN+rVV10 (1.4% of their mean size), by 0.009 eV or less in HSE06-D3(BJ) and RPBE (under 1%), and by 0.031 eV in rev-vdW-DF2 (3%). In the 38 quickest of 64 cases that were repeated whole, r²SCAN+rVV10's values differed by a median 0.013 eV (1%). But three of those searches ended with another path or site, and had values up to fourfold, or 1.5 eV, apart.", "In 94 random steps of this kind, a second search with two to four times the tries found a path more than 0.1 eV lower, or one with no barrier, in 6, where barriers averaged 1.0 eV. Six slower ones hadn't ended, and neither search can find a mechanism that wasn't among its routes.", "In our DFT code, a finer k-mesh moved barriers and reaction energies by under 0.01 eV on average (under 1%), and by 0.17 eV at most.", "Energies are electronic ones, extrapolated to no smearing, with no zero-point, thermal or entropy terms and no spin–orbit coupling. They hold for this slab and coverage, and the slab's size wasn't varied for this case."], "reacting_bonds": {"where_the_product's_search_began": "the molecule's H atom bonds to the surface group's Cl atom, and the rest of the molecule stays on the surface", "bonds_to_form": ["H100–Cl98"], "bonds_to_break": ["O99–H100"], "pairs_that_the_search_drew_together": ["O99–Al10"], "bonds_free_to_break_or_stay": ["Al10–Cl98"]}, "outcome": "No path for this step was found, so the barrier is unknown. One search ended thus: “It reacted in another way first.” The surface after the step is the product that the potential put first, relaxed by DFT. The lowest product found is another.", "values": [{"quantity": "barrier", "definition": "No path was found.", "eV": null}, {"quantity": "adsorption energy", "definition": "The energy of the adsorbed complex less that of the reactants apart. It's negative where the gas binds, before it reacts. Only places near the reacting sites were searched.", "eV": {"r²SCAN+rVV10": -2.14, "HSE06-D3(BJ)": -2.04, "rev-vdW-DF2": -1.97, "RPBE": -1.41}, "agreement": "The slab's 3 methods with dispersion agree on the sign, and span 0.17 eV, or 8% of r²SCAN+rVV10's value. RPBE, without dispersion, has the same sign as r²SCAN+rVV10.", "zero_point_term_to_add_eV": {"r²SCAN+rVV10": 0.11}}, {"quantity": "reaction energy", "definition": "The energy of the products apart less that of the reactants apart. It's negative where the step releases energy.", "eV": {"r²SCAN+rVV10": 0.41, "HSE06-D3(BJ)": 0.52, "rev-vdW-DF2": 0.4, "RPBE": 0.37}, "agreement": "The slab's 3 methods with dispersion agree on the sign, and span 0.12 eV, or 29% of r²SCAN+rVV10's value. RPBE, without dispersion, has the same sign as r²SCAN+rVV10.", "zero_point_term_to_add_eV": {"r²SCAN+rVV10": -0.06}}, {"quantity": "reaction energy to the lowest product found", "definition": "The same equation's energy, to the lowest product of a separate search over sites and conformers, which a learned potential proposed and DFT relaxed. No path to that product was calculated. This case's series take this value. Its route or site, before it relaxed: from another case's search. In it Al13 is bonded to O99, N15, N12 and N27; O99 is bonded to H101 and Al13.", "eV": {"r²SCAN+rVV10": 0.32, "HSE06-D3(BJ)": 0.46, "rev-vdW-DF2": 0.26, "RPBE": 0.32}, "agreement": "The slab's 3 methods with dispersion agree on the sign, and span 0.20 eV, or 62% of r²SCAN+rVV10's value. RPBE, without dispersion, has the same sign as r²SCAN+rVV10."}], "notes": ["HSE06-D3(BJ)'s exact exchange is on VASP's coarser grid (PRECFOCK = Fast). "], "states": {"about": "All of these are r²SCAN+rVV10's, unless a key names another method. An atom's number is its place in the cell, and a bonded neighbour is any atom within about 1.3 times the sum of the covalent radii, which at a saddle can be a mere contact. Energies count from the surface before the step, with any arriving gas far away. Stiff vibrations are the harmonic ones above 1300 cm⁻¹, of the atoms around the reacting bonds alone. A slab's gap and edges are those of the whole thin slab at its k-points, surface states and underside included, so they aren't the material's own. Those points omit Γ, so they can overstate even the slab's gap, and serve only to compare states. Where a molecule has no bound empty level, its LUMO is a state of its box. The dipole is the whole cell's, and is positive where its positive end is on top. Bader's charges are from VASP's smooth valence density, in basins that critic2 found, and in tests lay up to 0.23 e from those of our DFT code (about 6% of Si's, and 10% of H's). ", "in_order": [{"state": "the surface before the step", "is": "a minimum", "lengths_Å": {"Al10–Cl98": 2.14}, "stiff_vibrations_per_cm": [3433], "bonded_neighbours_Å": {"Al10": "N12 1.81, N24 1.91, N7 1.97, Cl98 2.14", "Cl98": "Al10 2.14"}, "bader_charges_e": {"Al10": 2.41, "Cl98": -0.84}, "gap_eV": {"r²SCAN+rVV10": 3.58, "HSE06-D3(BJ)": 4.35}, "band_edges_from_the_vacuum_eV": {"r²SCAN+rVV10": {"highest_filled": -6.22, "lowest_empty": -2.64}, "HSE06-D3(BJ)": {"highest_filled": -6.75, "lowest_empty": -2.4}}, "dipole_e_Å": 0.48}, {"state": "the arriving gas", "is": "a molecule of H₂O", "lengths_Å": {"O99–H100": 0.96}, "stiff_vibrations_per_cm": [1631, 3777, 3881], "bonded_neighbours_Å": {"O99": "H101 0.96, H100 0.96", "H100": "O99 0.96"}, "bader_charges_e": {"O99": -1.24, "H100": 0.61}, "homo_lumo_gap_eV": {"r²SCAN+rVV10": 7.2, "HSE06-D3(BJ)": 7.96}}, {"state": "the adsorbed complex", "is": "a minimum off the path, the lowest that was found with the gas whole, which may lie at another site", "energy_eV": -2.14, "lengths_Å": {"O99–H100": 0.98, "O99–Al14": 1.88, "H101–N12": 1.83}, "stiff_vibrations_per_cm": [1671, 2771, 3434, 3525], "bonded_neighbours_Å": {"N12": "Al13 1.79, Al10 1.84, Al30 1.87", "Al14": "N16 1.81, N11 1.84, N28 1.92, O99 1.88", "O99": "H100 0.98, H101 1.02, Al14 1.88", "H100": "O99 0.98", "H101": "O99 1.02"}, "bader_charges_e": {"N12": -2.31, "Al14": 2.42, "O99": -1.43, "H100": 0.69, "H101": 0.66, "sum over the atoms from the gas": -0.08}, "gap_eV": {"r²SCAN+rVV10": 3.59, "HSE06-D3(BJ)": 4.35}, "dipole_e_Å": 0.6, "other_bonds_since_the_reactants": "Al14–O99 formed"}, {"state": "the surface after the step", "is": "a minimum", "lengths_Å": {"O99–Al10": 1.72}, "stiff_vibrations_per_cm": [3439, 3829], "bonded_neighbours_Å": {"Al10": "O99 1.72, N12 1.82, N24 1.93, N7 1.99", "O99": "H101 0.96, Al10 1.72"}, "bader_charges_e": {"Al10": 2.43, "O99": -1.48}, "gap_eV": {"r²SCAN+rVV10": 3.58, "HSE06-D3(BJ)": 4.33}, "band_edges_from_the_vacuum_eV": {"r²SCAN+rVV10": {"highest_filled": -6.07, "lowest_empty": -2.49}, "HSE06-D3(BJ)": {"highest_filled": -6.59, "lowest_empty": -2.25}}, "dipole_e_Å": 0.58}, {"state": "the leaving gas", "is": "a molecule of HCl", "lengths_Å": {"H100–Cl98": 1.28}, "stiff_vibrations_per_cm": [2969], "bonded_neighbours_Å": {"Cl98": "H100 1.28", "H100": "Cl98 1.28"}, "bader_charges_e": {"Cl98": -0.28, "H100": 0.28}, "homo_lumo_gap_eV": {"r²SCAN+rVV10": 7.8, "HSE06-D3(BJ)": 8.31}}]}, "structures": {"about": "Positions in Å of the reacting groups and the atoms that hold them, with the vacuum along +z. The slab is periodic in its plane, so two bonded atoms may be printed a cell apart. The minima and saddles are r²SCAN+rVV10's.", "the surface before the step": "N7 4.49 4.34 13.50; Al10 6.32 5.05 13.61; N12 6.23 6.86 13.45; N24 7.14 4.39 12.01; Cl98 7.03 4.43 15.53", "the surface after the step": "N7 4.47 4.35 13.49; Al10 6.33 5.05 13.62; N12 6.24 6.86 13.46; N24 7.14 4.39 12.00; O99 6.91 4.45 15.13; H101 7.02 3.50 15.19"}, "notes_on_the_results": {"doubts": ["In its lowest product the fragment is on a neighbouring Al atom, and the group's own site is bare, so the reaction energy includes any difference between those sites."]}, "run_times": ["relaxations with the learned potential PET-MAD and D3(BJ) (98 atoms): 44 s on 8 vCPUs (AMD EPYC).", "search for the step's paths with the learned potential PET-MAD and D3(BJ), 2 runs (101 atoms): 1,440 to 2,164 s each on 16 vCPUs (Intel Xeon).", "r²SCAN+rVV10 relaxation in VASP, with the learned potential PET-MAD choosing the steps, 6 runs (98 to 101 atoms): 250 to 1,541 s each on 32 vCPUs (AMD EPYC, Intel Xeon).", "r²SCAN+rVV10 single point in VASP, after a rough start in RPBE, 6 runs (98 to 101 atoms): 276 to 354 s each on 32 vCPUs (AMD EPYC, Intel Xeon).", "r²SCAN+rVV10 relaxation of a molecule in VASP, with the learned potential PET-MAD choosing the steps, 2 runs (2 to 3 atoms): 68 to 133 s each on 8 vCPUs (AMD EPYC, Intel Xeon).", "r²SCAN+rVV10 single point of a molecule in VASP, after a rough start in RPBE, 2 runs (2 to 3 atoms): 105 to 155 s each on 8 vCPUs (AMD EPYC).", "r²SCAN+rVV10 search for saddles and their ends in VASP, with the learned potential PET-MAD choosing the steps, 2 runs (101 atoms): 8,218 to 11,296 s each on 32 vCPUs (AMD EPYC).", "search for the lowest product with the learned potential PET-MAD and D3(BJ) (101 atoms): 270 s on 16 vCPUs (AMD EPYC).", "rev-vdW-DF2 single point of a molecule in VASP, after a rough start in RPBE, 2 runs (2 to 3 atoms): 40 to 42 s each on 8 vCPUs (AMD EPYC).", "RPBE single point of a molecule in VASP, after a rough start in RPBE, 2 runs (2 to 3 atoms): 17 to 24 s each on 8 vCPUs (AMD EPYC).", "HSE06-D3(BJ) single point of a molecule in VASP, after a rough start in RPBE, 2 runs (2 to 3 atoms): 25 to 37 s each on 8 vCPUs (AMD EPYC).", "rev-vdW-DF2 single point in VASP, after a rough start in RPBE, 4 runs (98 to 101 atoms): 207 to 239 s each on 16 vCPUs (AMD EPYC, Intel Xeon).", "RPBE single point in VASP, after a rough start in RPBE, 4 runs (98 to 101 atoms): 169 to 204 s each on 16 vCPUs (AMD EPYC).", "HSE06-D3(BJ) single point in VASP, after a rough start in RPBE, 4 runs (98 to 101 atoms): 612 to 1,214 s each on 32 vCPUs (AMD EPYC, Intel Xeon).", "r²SCAN+rVV10 force constants by finite differences in VASP, 3 runs (98 to 101 atoms): 2,422 to 2,903 s each on 32 vCPUs (AMD EPYC).", "r²SCAN+rVV10 force constants by finite differences in VASP, 2 runs (2 to 3 atoms): 266 to 594 s each on 8 vCPUs (AMD EPYC)."]}